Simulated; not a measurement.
{"material": "amorphous Hf₅₄Sc₄₆ oxynitride with 50% N", "nominal_atomic_percent": {"Hf": 22.35, "N": 29.3, "O": 29.3, "Sc": 19.04}, "how_its_cells_were_made": "The learned potential PET-MAD-S 1.6 cooled 6 melts of about 99 atoms (starting temperature 4200 to 4500 K) at 93 to 860 K/ps, with its pressure corrected to DFT's, to 45% of their starting temperature, and then to 300 K in a few ps. VASP, in r²SCAN+rVV10 without spin, then relaxed each glass's atoms and volume at 0 K. Springs kept the hot anions from pairing. So fast a quench leaves more disorder than a real glass has, and the composition may really crystallise or unmix.", "cell": "Number 6 of 6. One cell's values scatter about the glass's.", "atoms_in_the_cell": {"Hf": 22, "N": 28, "O": 29, "Sc": 18}, "structure": {"method": "A learned potential's quench, last relaxed in r²SCAN+rVV10 by our DFT code.", "cubic_cell_side_angstrom": 10.817, "positions_angstrom": {"Hf": [[1.91, 2.29, 6.63], [6.89, 7.83, 3.97], [1.63, 9.48, 1.11], [0.17, 4.11, 3.42], [6.53, 3.66, 10.0], [10.1, 10.76, 6.42], [5.06, 0.28, 2.44], [9.44, 6.56, 1.11], [2.06, 1.73, 3.42], [6.87, 7.47, 9.95], [1.36, 0.37, 9.12], [3.98, 0.09, 6.51], [7.82, 2.46, 2.29], [5.45, 2.76, 4.22], [4.39, 0.65, 9.68], [8.03, 4.84, 4.33], [6.13, 5.57, 1.67], [0.22, 7.21, 4.08], [5.14, 8.19, 6.98], [9.33, 5.73, 8.99], [3.59, 5.36, 8.34], [10.76, 1.33, 1.03]], "N": [[8.13, 1.24, 6.88], [3.52, 8.8, 5.81], [10.7, 5.49, 10.62], [2.88, 10.03, 10.26], [2.13, 4.15, 7.6], [10.39, 6.82, 7.56], [3.04, 1.11, 7.93], [6.6, 1.32, 3.44], [9.21, 0.19, 4.62], [0.91, 0.14, 2.57], [5.16, 4.21, 0.56], [1.55, 6.53, 5.53], [6.3, 1.6, 9.13], [5.53, 0.41, 0.61], [6.62, 4.01, 2.98], [0.22, 1.58, 7.31], [0.54, 9.73, 8.02], [9.98, 5.49, 4.84], [9.23, 3.31, 3.34], [5.4, 1.39, 5.85], [0.24, 10.39, 10.79], [5.03, 9.84, 8.14], [7.61, 5.67, 0.05], [5.14, 6.7, 3.34], [1.22, 3.01, 1.91], [3.97, 2.17, 2.86], [5.28, 6.95, 8.74], [2.45, 0.7, 5.2]], "O": [[7.76, 6.85, 8.07], [5.24, 4.11, 8.28], [1.38, 3.22, 4.77], [2.26, 7.79, 3.32], [0.2, 2.11, 9.97], [2.61, 7.21, 8.49], [2.68, 4.85, 10.32], [3.35, 9.97, 2.48], [4.5, 6.08, 6.44], [6.01, 9.31, 2.96], [10.32, 4.15, 8.22], [10.54, 8.24, 1.96], [7.38, 9.45, 9.89], [7.27, 6.45, 5.52], [6.71, 3.93, 5.69], [8.97, 8.19, 4.27], [7.95, 2.64, 0.27], [6.59, 9.02, 5.74], [8.92, 0.49, 9.29], [5.41, 7.54, 0.6], [3.02, 2.0, 10.37], [0.33, 5.86, 2.42], [2.64, 7.65, 0.69], [7.94, 6.38, 2.72], [8.93, 0.63, 1.65], [8.79, 9.41, 7.35], [0.42, 9.08, 5.18], [7.82, 4.12, 8.35], [9.16, 7.66, 10.29]], "Sc": [[6.45, 5.46, 7.22], [2.19, 9.63, 4.33], [3.42, 3.21, 0.95], [7.47, 0.57, 10.76], [0.42, 5.17, 6.53], [9.79, 9.99, 3.1], [9.35, 2.26, 8.36], [9.72, 9.41, 9.36], [7.2, 10.58, 8.11], [3.41, 6.82, 4.86], [7.29, 0.28, 5.12], [8.82, 7.6, 6.44], [1.06, 3.85, 9.48], [6.48, 2.49, 7.2], [1.32, 8.03, 7.13], [1.6, 5.94, 0.77], [3.77, 8.21, 9.81], [4.26, 8.09, 2.18]]}}, "density": {"method": "The volume that VASP's r²SCAN+rVV10 gave after the learned potential's quench.", "known_error": "It was 4% from the measured density (root mean square) in 45 oxide glasses and dense films.", "g_per_cm3": 7.34}, "thermal_conductivity": {"method": "Calculated by the harmonic theory of Allen and Feldman, in r²SCAN+rVV10 without spin, by our plane-wave PAW DFT code. That relaxed the cell's atoms again at its volume, to 0.003 eV/Å, and found its force constants by perturbation theory, at 500 eV and Γ. They were interpolated to 4×4×4 wavevectors, with the long-ranged forces of the Born charges. A mode's diffusivity sums its couplings to the others by the heat flux, and we gave that sum's delta function a Gaussian's standard deviation of 1.2 meV, which is four spacings of the lower half of the modes. The modes have Bose–Einstein statistics, and the structure is frozen at every temperature. Anharmonicity, the long free paths of sound waves, any electrons' heat and a film's interfaces are left out.", "known_error": "It usually reads low, and it failed its check on films. For about 55 bulk oxide glasses at room temperature, it gave a median 0.8 of the measured value, and 0.65 to 1.1 for eight in ten. About a quarter of those were measured as diffusivities, which we multiplied by our own heat capacities. For 19 oxide and nitride films the median was 0.8 too, but that range was 0.5 to 1.6, and it predicted the changes between one laboratory's films no better than assuming none. In–Zn and In–Ga–Zn oxides read 0.45 to 0.75, and no oxide of Hf or Zr could be checked. Other temperatures are nearly unchecked, and the cold values can be much lower still, as Si₃N₄'s was at 100 K.", "at_300_k_w_per_m_k": 0.823, "along_x_y_and_z_at_300_k_w_per_m_k": [0.799, 0.796, 0.876], "by_temperature_w_per_m_k": {"100 K": 0.395, "150 K": 0.555, "200 K": 0.675, "250 K": 0.762, "300 K": 0.823, "400 K": 0.9, "500 K": 0.942, "600 K": 0.967}}, "dielectric_response": {"method": "Perturbation theory in r²SCAN+rVV10 by our DFT code, on a shifted 2×2×2 mesh, with the ions' part from the harmonic modes at Γ. One soft mode can dominate that part in a cell.", "known_error": "These weren't themselves checked against measurements. In 356 oxide cells both constants were a median 2% above those of a method in VASP, whose static constant erred by about 25% against measured oxides. That one was 1.6 to 1.8 times too high for five of nine films with much La or Zr, and only 0.4 to 0.6 of the four highest measured constants, those of Nb₂O₅, SrTa₂O₆, LaLuO₃ and a bismuth borate.", "electronic_dielectric_constant": 5.83, "static_dielectric_constant": 24.4, "mean_born_charges_e": {"Hf": 4.65, "N": -3.26, "O": -2.67, "Sc": 3.69}}, "notes_on_the_results": {"remarks": ["2 of the 6 melts showed Bragg peaks at first, and ended amorphous only when cooled again, faster."]}, "run_times": ["r²SCAN+rVV10 relaxation, perturbation theory with a field and Allen–Feldman sums in our DFT code (97 atoms): 819 s on 16 vCPUs (AMD EPYC)."]}